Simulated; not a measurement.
{"formula": "CsMnFeCl6", "space_group": "P312", "property": "orbital make-up of the electronic states", "method": {"name": "r²SCAN+U+rVV10 (U = 1.7 eV on Mn and 2.5 eV on Fe), with Löwdin's projections of the states", "program": "our DFT code", "known_error": "In our tests on eleven compounds of Cr to Ni, VASP's U, which acts on other orbitals than our DFT code's, gave the d states 1 to 9 points more of the valence edge, in one made the lowest empty state another band's, and moved the d states' centre up by up to 0.4 eV and the anion's p down by up to 0.6 in the five where those were compared, while another choice of orbitals often changes a share by 10 to 60% of itself."}, "notes": ["Our DFT code projects the states on free atoms' orbitals, made orthogonal by Löwdin's method, and our own script averages over energy, so counts and shares are approximate.", "A shell's centre is the mean energy of the middle 80% of its filled states, over all its element's atoms, and its marks are the means around their 10% and 90% points. Its count includes its share of the bonds, so a formally empty shell has one too.", "Energies are from the valence-band top, and states are counted down to −12 eV, or −17 for Cs 5p and Cl 3p. A shell may have gaps between its marks, so its centre is a mean and needn't be a level. Weight in a distant band can pull a mark far out, and the centre too.", "The U lowers the filled states of the shell that it acts on and raises the empty ones, so these figures depend on its size.", "The shares of the highest filled and the lowest empty state are means over any states that are degenerate with them. Those within 0.3 eV can differ, since a flatter band nearby can outweigh that state.", "The rest of the states lies in shells that aren't named, such as most elements' outer s, or in no orbital, as between the atoms. Most metals' empty p shells aren't projected on, so their neighbours' counts and shares take in part of that weight.", "The empty d shell of Cs isn't projected on, so the other atoms' shares take in part of that weight.", "These states are calculated without spin–orbit coupling, which would split Cs 5p.", "The remaining notes are on the crystal's structure and ground state.", "In our tests on five chlorides and bromides, the gap in r²SCAN with a U was up to 1.5 eV too narrow.", "r²SCAN+U+rVV10 can choose the wrong magnetic order, or give one to a crystal that really has none."], "values": {"filled_shells": {"Cs 5p": {"electrons_per_atom": 6.0, "centre_eV": -6.81, "lower_mark_eV": -7.0, "upper_mark_eV": -6.4}, "Mn 3d": {"electrons_per_atom": 5.2, "centre_eV": -2.64, "lower_mark_eV": -4.0, "upper_mark_eV": -0.4}, "Fe 3d": {"electrons_per_atom": 5.8, "centre_eV": -6.47, "lower_mark_eV": -7.1, "upper_mark_eV": -2.5}, "Cl 3p": {"electrons_per_atom": 5.6, "centre_eV": -2.3, "lower_mark_eV": -4.0, "upper_mark_eV": -1.0}}, "shares_within_0.3_eV_of_the_valence_band_top_percent": {"Cl 3p": 64, "Mn 3d": 33, "Fe 3d": 1, "the rest": 2}, "shares_within_0.3_eV_of_the_conduction_band_bottom_percent": {"Fe 3d": 85, "Cl 3p": 13, "the rest": 2}, "shares_of_the_highest_filled_state_percent": {"Cl 3p": 65, "Mn 3d": 32, "Fe 3d": 1, "the rest": 1}, "shares_of_the_lowest_empty_state_percent": {"Fe 3d": 92, "Cl 3p": 5, "the rest": 2}}, "structure": {"cell": {"a": 6.401, "c": 7.726}, "sites": [["Cs", "1a", 0, 0, 0], ["Mn", "1d", "1/3", "2/3", 0.5], ["Fe", "1f", "2/3", "1/3", 0.5], ["Cl", "6l", 0.3767, 0.015, 0.3196]], "relaxed_in": "r²SCAN+U+rVV10 (U = 1.7 eV on Mn and 2.5 eV on Fe)", "starting_structure": "a calculated one from the Alexandria database"}, "ground_state": {"method": "r²SCAN+U+rVV10", "program": "our DFT code", "energy_above_hull_meV_per_atom": 43, "magnetic_order": "ferrimagnetic"}, "notes_on_the_results": {"notes": ["The highest energy at which Cs 5p holds most of the states is −6.61 eV, and the next band begins 1.70 eV above that.", "The remaining notes are on the crystal's structure and ground state.", "The crystal's relaxation began in space group C2 with 9 atoms in the primitive cell, and ended within 0.03 Å of the higher symmetry of space group P312."]}, "run_times": {"this_property": ["Our DFT code, r²SCAN+U+rVV10 single point with density of states (9 atoms, 100 k-points, 700-point k-mesh for the density of states, spin-polarised): 2.4 min on 16 vCPUs (Intel Xeon)."]}}